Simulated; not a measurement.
{"formula": "C12H14N2O", "space_group": "P-1", "property": "band gap", "method": {"name": "HSE06, without phonons or spin–orbit coupling, but for the values that name the coupling", "program": "dft", "known_error": ""}, "notes": ["Coordinates of k are in the reciprocal axes of the conventional cell."], "values": {"band_gap_eV": 2.2, "gap_type": "indirect", "valence_top_at": "zone-boundary point k = (0, 0.5, 0.5)", "conduction_bottom_at": "zone-boundary point k = (0.5, 0.5, 0)", "least_direct_gap_eV": 2.23, "least_direct_gap_at": "zone-boundary point k = (0.5, 0.5, 0)", "band_gap_with_spin_orbit_eV": 2.2}, "structure": {"cell": {"a": 5.618, "b": 9.159, "c": 10.255, "alpha": 77.99, "beta": 78.82, "gamma": 76.49}, "sites": [["C", "2i", 0.0188, 0.3728, 0.2434], ["C", "2i", 0.0889, 0.216, 0.0615], ["C", "2i", 0.0925, 0.7278, 0.8192], ["C", "2i", 0.2538, 0.9665, 0.7195], ["C", "2i", 0.2589, 0.7241, 0.2355], ["C", "2i", 0.2902, 0.0908, 0.5942], ["C", "2i", 0.2917, 0.6548, 0.3675], ["C", "2i", 0.3364, 0.6378, 0.8644], ["C", "2i", 0.3742, 0.8431, 0.1652], ["C", "2i", 0.4422, 0.1762, 0.6355], ["C", "2i", 0.445, 0.7044, 0.4331], ["C", "2i", 0.4773, 0.1052, 0.7682], ["H", "2i", 0.0188, 0.1363, 0.0205], ["H", "2i", 0.0765, 0.4634, 0.1648], ["H", "2i", 0.0519, 0.8775, 0.6299], ["H", "2i", 0.1166, 0.5747, 0.6791], ["H", "2i", 0.1168, 0.313, 0.9817], ["H", "2i", 0.1804, 0.3073, 0.2883], ["H", "2i", 0.1373, 0.6853, 0.1858], ["H", "2i", 0.2682, 0.1599, 0.0917], ["H", "2i", 0.195, 0.5642, 0.4184], ["H", "2i", 0.3002, 0.5376, 0.9382], ["H", "2i", 0.3457, 0.8946, 0.0627], ["H", "2i", 0.4216, 0.7058, 0.9102], ["H", "2i", 0.4663, 0.5975, 0.7794], ["H", "2i", 0.4733, 0.6536, 0.5358], ["O", "2i", 0.2137, 0.1033, 0.4885], ["N", "2i", 0.1356, 0.8596, 0.713], ["N", "2i", 0.3591, 0.9805, 0.8183]], "relaxed_in": "r²SCAN+rVV10", "starting_structure": "a measured one from the Crystallography Open Database"}, "ground_state": {"method": "r²SCAN+rVV10", "program": "dft", "energy_above_hull_meV_per_atom": 160, "band_gap_eV": 1.47, "magnetic_order": "none"}, "notes_on_the_results": {"notes": ["Spin–orbit coupling doesn't change the gap in r²SCAN on this structure, and so is taken not to change HSE06's.", "The remaining notes are on the crystal's structure and ground state.", "Its volume ends 9% smaller than in the measured structure from which it began. The calculation leaves out thermal and zero-point expansion."]}, "run_times": {"this_property": ["HSE06 single point with band energies (58 atoms, 36 k-points, bands at 5 k-points): 36 s on 32 vCPUs (Intel Xeon).", "r²SCAN single point, 2 runs (58 atoms): 8 s (24 k-points) and 20 s (84 k-points) on 16 vCPUs (Intel Xeon).", "r²SCAN single point with band energies, 3 runs (58 atoms, 24 k-points): from 6 s (bands at 15 k-points) to 24 s (bands at 82 k-points) on 16 vCPUs, summing to 39 s.", "r²SCAN+SOC single point with band energies (58 atoms, 24 k-points, with a search for the band edges over many further k-points): 13 s on 16 vCPUs (AMD EPYC).", "Together these used 41 vCPU-minutes.", "Of these, the runs added for a study of the band edges with spin–orbit coupling (methods run: r²SCAN, r²SCAN+SOC) used 21 vCPU-minutes.", "A calculation may also rest on runs that weren't added for it."]}}